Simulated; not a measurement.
{"material": "amorphous Al₈₈Si₁₂ oxynitride with 16% N", "family": "amorphous high-κ oxides", "design": {"base": "Al", "second": "Si", "second_percent": 12, "third": null, "third_percent": 0, "fourth": null, "fourth_percent": 0, "nitrogen": 16}, "nominal_atomic_percent": {"Al": 36.0, "N": 9.45, "O": 49.64, "Si": 4.91}, "method": "One cell of this glass, which learned potentials quenched from the melt and DFT then relaxed. One cell's values scatter about the glass's. Springs kept the hot anions from pairing. So fast a quench leaves more disorder than a real glass has, and the composition may really crystallise or unmix. VASP then calculated the cells in r²SCAN+rVV10 at one k-point, without spin. A cell counts as relaxed if no force is over 0.15 eV/Å. A learned potential proposes how the ions follow a strain or a field, and directions in which it slides are pinned. That can leave one cell's modulus a fifth too high. The moduli are Voigt's averages, an upper bound. Neighbours are counted within 1.32 times the cation's usual distance to its three nearest anions, and their means are over the cations. The mean bond length averages each kind of bond's median. The formation energy is from the elements' crystals and molecules, whose runs had their own cutoff and k-meshes, with no correction. The electrons' responses are plain r²SCAN's. The spectrum is of independent electrons on a finer mesh, with the empty bands raised by HSE06's shift. Tauc's line is fitted where α is 30,000 to 200,000 per cm, and no gap is given where it ends well below the cells' lowest transitions. The index is at 633 nm, from ε∞ in a finite field, with that spectrum's dispersion.", "check_against_measurements": {"summary": "Against measurements on dense films and bulk glasses of oxides and oxynitrides, this method's mean error, and its root-mean-square error in a change, were: density 1% low and 5% (45 cases); Young's modulus 18% low and 21% (29 cases); index 1% high and 3% (34 cases); dielectric constant κ 3% low and 37% (76 cases); Tauc gap 13% low and 23% (31 cases, and 1 with no value). Over amorphous materials of all sorts, they were 1% high and 2% for 50 bond lengths, and 1% high and 13% for 53 coordination numbers. No formation energy or thermal conductivity was compared.", "properties": {"density": {"bar": "met", "least_change_taken_as_resolved": "12%"}, "Young's modulus": {"bar": "missed, with an error in a change of 21% (23% among films), against a bar of 11% and 64% for predicting no change", "least_change_taken_as_resolved": "26%"}, "refractive index": {"bar": "missed, with an error in a change of 4.1% among films, against a bar of 3.5% and 19% for predicting no change", "least_change_taken_as_resolved": "7%"}, "dielectric constant κ": {"bar": "missed, with an error in a change of 37% (45% among films), against a bar of 15% and 90% for predicting no change", "least_change_taken_as_resolved": "57%"}, "Tauc gap": {"bar": "missed, with an error in a change of 23%, against a bar of 9% and 39% for predicting no change", "least_change_taken_as_resolved": "26%"}, "mean bond length": {"bar": "missed, with an error in a change of 2.7% among films, against a bar of 2% and 22% for predicting no change", "least_change_taken_as_resolved": "4%"}, "mean coordination number": {"bar": "missed, with an error in a change of 13% (15% among films), against a bar of 10% and 69% for predicting no change", "least_change_taken_as_resolved": "17%"}}}, "atoms_in_the_cell": {"Al": 35, "N": 9, "O": 49, "Si": 5}, "density_g_per_cm3": 3.108, "youngs_modulus_gpa": 150.355, "mean_coordination": 4.45, "mean_bond_length_angstrom": 1.81, "formation_energy_ev_per_atom": -2.868, "static_dielectric_constant": 8.697, "refractive_index": 1.724, "tauc_gap_ev": 5.409, "bulk_modulus_gpa": 130.579, "shear_modulus_gpa": 57.471, "electronic_dielectric_constant": 2.922, "hse06_gap_between_levels_at_gamma_ev": 4.965, "failures": [], "structure_from_the_learned_potential": {"cubic_cell_side_angstrom": 10.21, "positions_angstrom": {"Al": [[9.755, 3.932, 5.476], [4.67, 8.77, 1.62], [1.014, 0.027, 7.994], [4.693, 3.017, 2.15], [0.546, 3.123, 8.612], [5.131, 6.486, 6.353], [7.583, 6.511, 4.777], [4.538, 5.952, 0.786], [6.62, 3.025, 8.716], [0.928, 8.749, 3.875], [2.323, 8.25, 9.872], [3.971, 9.5, 7.157], [7.736, 2.343, 1.288], [7.649, 5.443, 0.302], [4.03, 0.301, 4.058], [4.265, 6.102, 3.683], [9.606, 8.544, 6.028], [8.027, 4.786, 7.3], [6.328, 0.014, 8.913], [6.832, 0.394, 2.788], [6.517, 9.445, 5.827], [7.336, 7.489, 7.516], [1.435, 0.582, 5.299], [7.124, 1.899, 5.924], [3.065, 6.591, 8.23], [9.138, 1.093, 4.197], [3.764, 1.856, 9.072], [6.999, 8.045, 0.441], [9.373, 8.16, 9.272], [3.552, 3.959, 7.557], [9.082, 1.184, 9.419], [10.115, 4.02, 0.967], [9.21, 9.756, 1.692], [0.349, 5.951, 8.482], [1.793, 2.157, 3.023]], "N": [[8.619, 7.031, 0.533], [3.586, 2.059, 3.479], [0.981, 4.913, 4.683], [0.062, 8.396, 2.358], [10.099, 9.91, 4.944], [7.282, 1.564, 9.705], [1.722, 5.807, 7.31], [8.665, 1.162, 2.407], [7.855, 8.082, 5.836]], "O": [[4.723, 4.299, 3.617], [1.35, 0.875, 1.914], [9.842, 4.03, 7.309], [2.978, 9.107, 1.163], [4.711, 9.913, 5.551], [3.36, 6.505, 5.284], [0.813, 7.438, 9.503], [6.662, 5.946, 7.11], [4.861, 3.102, 8.539], [9.452, 9.811, 10.134], [2.998, 8.34, 8.129], [8.458, 5.156, 5.531], [6.166, 6.412, 0.228], [4.712, 7.107, 2.202], [7.487, 8.634, 8.906], [5.134, 9.876, 2.877], [8.693, 2.485, 5.156], [0.146, 5.658, 2.029], [2.407, 9.769, 4.125], [7.2, 3.181, 7.099], [5.627, 2.298, 5.132], [9.981, 2.47, 0.031], [3.426, 3.535, 5.901], [2.292, 0.276, 6.797], [7.467, 9.168, 1.816], [0.53, 4.672, 9.653], [0.888, 2.039, 4.499], [3.524, 1.546, 0.585], [0.853, 7.539, 5.273], [10.187, 1.437, 8.026], [5.551, 9.108, 0.146], [5.771, 6.477, 4.687], [2.677, 5.873, 2.808], [2.37, 2.863, 8.438], [7.27, 0.38, 4.562], [6.183, 2.054, 2.12], [10.057, 8.973, 7.681], [7.589, 4.46, 9.092], [5.46, 8.186, 7.047], [6.91, 0.438, 7.12], [4.572, 4.243, 0.958], [8.301, 4.061, 1.317], [4.306, 5.559, 7.648], [1.238, 3.619, 2.215], [3.272, 6.684, 9.998], [1.83, 10.128, 9.569], [4.575, 0.421, 8.412], [8.959, 6.625, 8.047], [8.236, 6.64, 3.187]], "Si": [[2.388, 0.416, 0.819], [1.33, 5.085, 3.048], [1.744, 6.134, 5.654], [9.343, 7.01, 2.086], [4.343, 3.098, 4.685]]}}, "structure_relaxed_by_dft": {"cubic_cell_side_angstrom": 10.215, "positions_angstrom": {"Al": [[9.775, 3.905, 5.472], [4.669, 8.771, 1.619], [1.016, 0.02, 8.007], [4.69, 3.011, 2.137], [0.553, 3.126, 8.615], [5.136, 6.487, 6.356], [7.593, 6.502, 4.78], [4.534, 5.946, 0.788], [6.628, 3.027, 8.724], [0.929, 8.775, 3.874], [2.319, 8.255, 9.888], [3.967, 9.509, 7.158], [7.742, 2.345, 1.293], [7.653, 5.442, 0.306], [4.029, 0.305, 4.062], [4.277, 6.101, 3.686], [9.614, 8.552, 6.027], [8.04, 4.785, 7.3], [6.332, 0.012, 8.917], [6.819, 0.387, 2.769], [6.514, 9.437, 5.826], [7.343, 7.487, 7.514], [1.424, 0.608, 5.316], [7.124, 1.897, 5.94], [3.066, 6.602, 8.236], [9.061, 1.046, 4.207], [3.765, 1.856, 9.076], [6.999, 8.041, 0.435], [9.376, 8.165, 9.274], [3.572, 3.957, 7.563], [9.087, 1.187, 9.421], [10.129, 4.027, 0.966], [9.207, 9.76, 1.687], [0.351, 5.954, 8.485], [1.787, 2.172, 3.054]], "N": [[8.625, 7.036, 0.528], [3.594, 2.069, 3.479], [0.977, 4.931, 4.686], [0.06, 8.411, 2.357], [10.1, 9.928, 4.938], [7.286, 1.563, 9.712], [1.72, 5.829, 7.31], [8.653, 1.155, 2.407], [7.863, 8.081, 5.832]], "O": [[4.742, 4.304, 3.599], [1.35, 0.891, 1.933], [9.849, 4.024, 7.313], [2.977, 9.116, 1.17], [4.711, 9.919, 5.554], [3.367, 6.509, 5.282], [0.811, 7.443, 9.508], [6.669, 5.942, 7.113], [4.869, 3.095, 8.536], [9.446, 9.816, 10.135], [3.007, 8.353, 8.145], [8.467, 5.137, 5.525], [6.166, 6.406, 0.24], [4.711, 7.111, 2.205], [7.485, 8.63, 8.906], [5.126, 9.886, 2.87], [8.694, 2.457, 5.167], [0.147, 5.668, 2.026], [2.401, 9.799, 4.133], [7.205, 3.181, 7.107], [5.648, 2.302, 5.115], [9.987, 2.474, 0.026], [3.458, 3.555, 5.9], [2.289, 0.267, 6.807], [7.463, 9.166, 1.807], [0.538, 4.675, 9.656], [0.936, 2.101, 4.566], [3.53, 1.548, 0.586], [0.86, 7.559, 5.269], [10.2, 1.436, 8.035], [5.55, 9.107, 0.14], [5.779, 6.468, 4.691], [2.691, 5.858, 2.805], [2.378, 2.868, 8.44], [7.264, 0.36, 4.552], [6.18, 2.046, 2.106], [10.06, 8.977, 7.685], [7.594, 4.464, 9.097], [5.465, 8.191, 7.042], [6.914, 0.434, 7.118], [4.569, 4.234, 0.942], [8.311, 4.064, 1.322], [4.306, 5.566, 7.656], [1.22, 3.619, 2.229], [3.277, 6.694, 10.007], [1.82, 10.138, 9.589], [4.58, 0.42, 8.418], [8.966, 6.622, 8.051], [8.243, 6.646, 3.189]], "Si": [[2.382, 0.425, 0.833], [1.327, 5.094, 3.052], [1.743, 6.144, 5.656], [9.348, 7.022, 2.085], [4.364, 3.107, 4.676]]}}, "run_times": ["melt and quench on the learned potential PET-MAD-S 1.6 (with VASP's single points, to correct its pressure), 6 runs (98 to 105 atoms): 2,813 to 9,979 s each on 4 vCPUs (AMD EPYC, Intel Xeon).", "r²SCAN+rVV10 relaxation in VASP, 6 runs (98 to 105 atoms): 160 to 846 s each on 16 vCPUs (AMD EPYC, Intel Xeon).", "r²SCAN response to a field in VASP, 4 runs (98 to 105 atoms): 374 to 726 s each on 16 vCPUs (AMD EPYC, Intel Xeon).", "r²SCAN+rVV10 force constants in VASP, 4 runs (98 to 105 atoms): 400 to 557 s each on 16 vCPUs (AMD EPYC, Intel Xeon).", "r²SCAN+rVV10 elastic constants in VASP, 6 runs (98 to 105 atoms): 520 to 1,015 s each on 16 vCPUs (AMD EPYC, Intel Xeon).", "HSE06 levels in VASP, 4 runs (98 to 105 atoms): 80 to 289 s each on 16 vCPUs (AMD EPYC).", "r²SCAN optical spectrum in VASP, 4 runs (98 to 105 atoms): 233 to 455 s each on 16 vCPUs (AMD EPYC, Intel Xeon)."]}